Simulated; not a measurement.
{"formula": "UNi2As2", "space_group": "P4/nmm", "property": "relaxed structure and formation energy", "method": {"name": "r²SCAN", "program": "dft", "known_error": "On compounds of Pa to Cm in our tests, with or without rVV10, it missed over 50 measured formation enthalpies by 0.07 to 0.08 eV per atom and 147 volumes by 2.2% on average."}, "notes": ["A learned potential took the relaxation's first steps, and DFT finished it. No distortion of lower symmetry was looked for, except any that an order of spins or orbitals brings, so the crystal may be unstable against one.", "The values with spin–orbit coupling rest on a further run, with no atom moved and the spins started along c. All the others leave it out. With Pa to Cm we haven't tested the coupling's effect on the formation energy against measurement, and it can differ much between functionals and between programs.", "The hull is built from a list of measured and predicted phases of these elements, in the same method. Most of those were relaxed by a learned potential and then loosely by DFT, which in a few left the potential's cell as it was.", "In our tests the cohesive energies of 22 transition metals missed by 0.4 eV per atom on average, and a compound carries its elements' errors in proportion.", "In our tests the cohesive energies of Th to Cm missed by up to 1 eV per atom.", "The states at the Fermi level are averaged over about 0.1 eV.", "A label such as Ni1 counts that element's sites, in the structure's order.", "A real form can lie above another if it is made at high pressure or temperature. DFT can also misrank two forms, as r²SCAN puts rutile above anatase, and hcp Co above bcc.", "A partly filled 5f shell has several states in r²SCAN, and a calculation can end in one that is up to 0.1 eV per atom above the lowest, with another gap and another ranking of the magnetic orders. In our tests, r²SCAN's volumes for metals with moments on uranium ran from 4% too small to 7% too large.", "The moments on uranium are the spins alone, without the orbital moment, which opposes the spin and is usually as large or larger. The real moments on uranium, and their order, may be quite different, and in many such metals they vanish.", "Uranium has no stable isotope, so this crystal is radioactive.", "DFT can miss strong correlation in the 5f bands of uranium, so the real states at the Fermi level may be quite different.", "r²SCAN can give a metal moments that are too large, or that the real one lacks, and can choose the wrong order."], "caution": "Some of these results are doubtful; see the notes after them.", "structure": {"origin_choice": 2, "cell": {"a": 4.195, "c": 9.189}, "sites": [["U", "2c", 0.25, 0.25, 0.2471], ["Ni", "2a", 0.75, 0.25, 0], ["Ni", "2c", 0.25, 0.25, 0.6167], ["As", "2b", 0.75, 0.25, 0.5], ["As", "2c", 0.25, 0.25, 0.8701]], "relaxed_in": "r²SCAN", "before_relaxation": {"source": "a calculated one from the Materials Project", "space_group": "P4/nmm", "origin_choice": 2, "cell": {"a": 4.158, "c": 9.229}, "sites": [["U", "2c", 0.25, 0.25, 0.2482], ["Ni", "2a", 0.75, 0.25, 0], ["Ni", "2c", 0.25, 0.25, 0.6191], ["As", "2b", 0.75, 0.25, 0.5], ["As", "2c", 0.25, 0.25, 0.8689]]}}, "values": {"formation_energy_eV_per_atom": -0.679, "energy_above_hull_meV_per_atom": 24, "cohesive_energy_eV_per_atom": 4.78, "band_gap_eV": 0.0, "states_at_fermi_level_per_eV_per_atom": 0.52, "unenhanced_sommerfeld_coefficient_mJ_per_K2_per_mol_of_atoms": 1.23, "density_g_per_cm3": 10.38, "volume_Å3_per_atom": 16.17, "magnetic_order": "antiferromagnetic", "kind_of_order_is_decided_in_this_method": false, "net_moment_μB_per_formula_unit": 0.0, "formation_energy_with_spin_orbit_eV_per_atom": -0.666, "band_gap_with_spin_orbit_eV": 0.0, "states_at_fermi_level_with_spin_orbit_per_eV_per_atom": 0.64, "dimensions_of_bonding": 3, "is_polar": false, "nearest_neighbours_Å": {"Ni–As": 2.33, "U–Ni": 3.09}, "neighbours": {"U": "9 Ni (4 at 3.09, 4 at 3.22 and 1 at 3.40 Å) and 8 As (4 at 3.13 and 4 at 3.16 Å) [1 more As at 3.46 Å]", "Ni1": "4 As at 2.41 Å, 4 Ni at 2.97 Å and 4 U at 3.09 Å [NiAs₄ tetrahedron, angles 104 to 121°]", "Ni2": "5 As (1 at 2.33 and 4 at 2.36 Å) and 5 U (4 at 3.22 and 1 at 3.40 Å) [distorted NiAs₅ square pyramid]", "As1": "4 Ni at 2.36 Å and 4 U at 3.13 Å", "As2": "5 Ni (1 at 2.33 and 4 at 2.41 Å) and 4 U at 3.16 Å"}, "lowest_mixture_of_other_formulas": [{"formula": "U3Ni6As5", "space_group": "Pmmn", "share_of_atoms": 0.715, "formation_energy_eV_per_atom": -0.682, "structure_is_from": "Alexandria"}, {"formula": "U2NiAs4", "space_group": "P-4m2", "share_of_atoms": 0.164, "formation_energy_eV_per_atom": -0.851, "structure_is_by_analogy": true}, {"formula": "Ni11As8", "space_group": "P4_12_12", "share_of_atoms": 0.121, "formation_energy_eV_per_atom": -0.309, "structure_is_from": "the Materials Project"}], "energy_above_that_mixture_meV_per_atom": -14}, "notes_on_the_results": {"notes": ["Through its 8 As, U shares faces with 4 U and 5 Ni, edges with 4 U and 4 Ni, and corners with 4 U and 12 Ni. Through its 4 As, Ni1 shares edges with 4 U and 4 Ni, and corners with 8 U and 8 Ni (Ni–As–Ni 120 to 121°). Through its 5 As, Ni2 shares faces with 5 U, edges with 4 Ni, and corners with 4 U and 8 Ni (Ni–As–Ni 120 to 126°).", "The formation energy is relative to α-U, ferromagnetic fcc Ni and black As (not its usual form).", "The crystal lies 24 meV per atom above another structure of this formula, one built by analogy with a form of ThNi₂P₂, in space group Pnma. That structure has a formation energy of −0.703 eV per atom and 17.0 Å³ per atom, and is listed with 20 atoms in its primitive cell. On its own mesh of k-points, that structure's gap is zero in r²SCAN (a full calculation may find another magnetic order, and a gap that differs by about 1 eV).", "The relaxed crystal is itself among the listed phases, one from the Materials Project, and the Materials Project or the COD lists a sample in its space group.", "The magnetic order is undecided, since the lowest states are too close to rank with confidence.", "In its magnetic order, a distortion strains the crystal by up to 0.6%, which is averaged out in the structure that is given."]}, "run_times": {"relaxation_and_ground_state": ["r²SCAN single point, 7 runs (10 atoms): from 29 s (64 k-points, spin-polarised) to 91 s (294 k-points, spin-polarised, light settings) on 4 vCPUs (AMD EPYC), summing to 6.6 min.", "r²SCAN single point, 9 runs (spin-polarised): from 30 s (20 atoms, 150 k-points, light settings) to 2.3 min (20 atoms, 294 k-points) on 16 vCPUs (AMD EPYC), summing to 8.4 min.", "r²SCAN relaxation, 4 runs (spin-polarised): from 85 s (10 atoms, 256 k-points, 5 steps) to 11 min (20 atoms, 294 k-points, 4 steps) on 16 vCPUs (AMD EPYC), summing to 21 min.", "r²SCAN single point with band energies (20 atoms, 294 k-points, bands at 143 k-points, spin-polarised): 3.0 min on 16 vCPUs (AMD EPYC).", "r²SCAN single point with density of states (20 atoms, 64 k-points, 512-point k-mesh for the density of states, spin-polarised): 1.7 min on 16 vCPUs (AMD EPYC).", "r²SCAN+SOC single point with density of states (20 atoms, 64 k-points, 512-point k-mesh for the density of states): 19 min on 16 vCPUs (AMD EPYC).", "Together these used 15 vCPU-hours."]}}